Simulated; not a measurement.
{"formula": "LiAsF6", "space_group": "R-3", "property": "point defect", "of": {"defect": "As vacancy"}, "method": {"name": "r²SCAN supercell at one k-point, searched from several starting structures in PBEsol, corrected for its size, and set against HSE06's band edges", "program": "VASP 6.6.1, with our DFT code for the band edges and the permittivity, and pydefect 0.10.1 for the correction"}, "notes": ["Charges from +3 to −5 were calculated, in a supercell of 64 atoms whose images lie 9.9 Å apart. There, at one mean-value k-point, away from Γ, VASP relaxed 41 defect structures with PBEsol, and then, with r²SCAN, the best at each charge that the defect held. A relaxation stops, often at its first step in the second functional, once it is predicted to gain under 4 meV more in the first or 8 meV in the second, and that gain is counted. One that runs out of steps may have up to 50 meV left. The size correction (after Kumagai and Oba) uses a static permittivity of 4.9 to 5.4 by axis.", "Each charge's spin was chosen at a k-point that splits degenerate levels, and in PBEsol unless another came close there, so a higher one may be the true one. Only the nearest neighbours are listed, so longer bonds may be left out.", "The remaining notes are on the crystal's structure and ground state.", "The gap of a halide in r²SCAN is typically 25 to 35% too narrow, by our tests."], "caution": "Some of these results are doubtful; see the notes after them.", "values": {"stable_charges": null, "transition_levels": null, "formation_energy_with_fermi_level_at_valence_band_top_eV": null, "formation_energy_with_fermi_level_in_mid_gap_eV": null}, "structure": {"cell": {"a": 4.943, "c": 13.069}, "sites": [["Li", "3a", 0, 0, 0], ["As", "3b", 0, 0, 0.5], ["F", "18f", 0.0289, 0.4009, 0.2435]], "relaxed_in": "r²SCAN", "starting_structure": "a calculated one from the Materials Project"}, "ground_state": {"method": "r²SCAN", "program": "our DFT code", "energy_above_hull_meV_per_atom": 0, "magnetic_order": "none"}, "notes_on_the_results": {"notes": ["The band edges are HSE06's, by our DFT code, 8.4 eV apart. Aligned by the mean electrostatic potential, HSE06's valence-band top lies 1.18 eV below r²SCAN's, and its conduction-band bottom 0.56 eV above r²SCAN's, whose gap is 6.64 eV with the supercell's settings. Unless it is said below, a deep level stays put while those edges move, so its depth changes by that edge's shift.", "The defect's levels aren't settled, since at a charge of +3, +1, −1 and −3 a run didn't finish or didn't settle.", "The study goes on without counting those runs of the defect, so none of the numbers below is settled. As the Fermi level rises through the gap, the defect's charge goes from +3 to +1, then −1, then −3, then −4, then −5. (+3/+1) isn't settled: at a charge of +2, its electron might trap itself in so polar a crystal, and no distortion that would trap it was calculated. Whatever that state's energy, the charges +3 and +1 cross 0.09 eV above the valence-band top and 8.29 eV below the conduction-band bottom. The charge of +1 may not be stable at all, since the state at a charge of +2 may lie lower. (+1/−1) lies 3.67 eV above the valence-band top and 4.71 eV below the conduction-band bottom. It takes more than one electron at once (negative U), and there the charge 0 lies 0.54 eV higher. (−1/−3) lies 3.81 eV above the valence-band top and 4.56 eV below the conduction-band bottom. It takes more than one electron at once (negative U), and there the charge −2 lies 0.40 eV higher. (−3/−4) isn't settled: it comes out 4.22 eV above the valence-band top and 4.16 eV below the conduction-band bottom, but would move towards the trapped hole's level by as much as that one is too deep. The crossing (−3/−5) doesn't depend on that, and lies 6.00 eV above the valence-band top. (−4/−5) lies 7.79 eV above the valence-band top and 0.58 eV below the conduction-band bottom: its hole traps itself on a pair of F that were 2.63 Å apart. That comes from the closed shell's own orbital, counted from the band edge, which avoids the self-interaction that spreads such a carrier. This level moves with that edge, so HSE06's shift is no part of its depth.", "At a charge of −5, one Li atom nearby moves 1.8 Å towards the site, and then has 4 F at 1.77 to 1.93 Å, while 5 other Li atoms move 1.8 Å towards the site. At a charge of −3, with two unpaired electrons and 98% of the atoms' spin on four F, one Li atom nearby moves 1.9 Å towards the site, and then has 4 F at 1.77 to 1.95 Å, while 5 other Li atoms move 1.0 to 1.8 Å towards the site. At a charge of −1, one F atom nearby moves 1.4 Å, and then has 1 F at 1.79 Å and 2 Li at 1.94 Å, while 4 other F atoms move 0.8 to 1.1 Å, and 4 atoms have between them formed 2 F–F bonds of 1.64 Å. At a charge of +1, one F atom nearby moves 1.7 Å, and then has 1 F at 1.41 Å, while 2 other F atoms move 1.1 to 1.2 Å, and 6 atoms have between them formed 3 F–F bonds of 1.41 Å. At a charge of +3, one F atom nearby moves 1.7 Å, and then has 1 F at 1.41 Å, while 3 other F atoms move 1.0 to 1.7 Å, and 8 atoms have between them formed 4 F–F bonds of 1.41 to 1.44 Å. At a charge of −4 the defect has the trapped hole. It is shared by two F, which close from 2.63 to 2.01 Å and hold 52% and 46% of its orbital.", "Formation energy, not settled: 6.22 eV with the Fermi level in mid-gap (3.65 eV at the valence-band top and −11.09 eV at the conduction-band bottom), under the conditions of growth that favour the defect most, with a chemical potential, counted from the element at 0 K, of −8.91 eV for As, in equilibrium with F₂ gas at 1000 K and 1 bar and solid LiF from the Materials Project. Under the conditions that favour it least, it costs 7.75 eV more. Where the energy is below zero, the defect would form until it had moved the Fermi level.", "At a charge of −2 the defect can capture an electron from the conduction-band bottom, which frees 4.96 eV. Its luminescence isn't settled, since its levels aren't, so these numbers are only for information. The atoms then rearrange, by 12.1 amu^½ Å in mass-weighted distance, and give 3.25 eV to phonons, so the emission peaks at 1.71 eV. Of that relaxation, 1.63 eV is the correction for the cell's size, mostly for the ions' polarisation beyond it. The motion and its forces are only those within the cell. An atom moves by 1.5 Å or more, so that distance is too long if a like site lies nearer. By the forces that set off that motion, the phonons' mean energy is 35 meV, and so the Huang–Rhys factor is 94. That makes the band 0.79 eV wide at half its height in the cold, and 1.03 eV at 300 K. The two states' parabolas cross 0.23 eV up, which is the classical barrier to capture without light. Any error in HSE06's gap passes into these energies. This capture is at the level (−2/−3), 3.41 eV above the valence-band top and 4.96 eV below the conduction-band bottom. That isn't among the levels above, since the state at a charge of −2 misses being stable by 0.40 eV where it comes nearest. In that state, with three unpaired electrons and 90% of the atoms' spin on five F, one Li atom nearby moves 1.6 Å towards the site, and then has 4 F at 1.78 to 2.05 Å, while 2 other Li atoms move 1.4 to 1.5 Å towards the site.", "At a charge of +3, +1, −1 and −3 at least one starting structure didn't settle, or rearranged the whole cell, and is left out. At a charge of −3 or above, the vacancy's holes can bond the anions around it in many ways. So further starting structures brought those anions together, or moved one towards the empty site. The most promising new structures, if any, were also relaxed in r²SCAN, and count where it finds them clearly lower. A still lower one isn't ruled out. At a charge of −5 the correction for the cell's size is 8.6 eV. It takes the charge as a point, and hasn't been tested here at so high a charge, so what rests on that state is less sure than usual.", "These further numbers aren't settled. A state at a charge of +2 isn't counted, since this method can't put a further, loosely held hole on the same footing as the trapped first one. If it is counted, then by r²SCAN's own states, at +3, +2, +1, 0, −1, −2, −3, −4 and −5, without the trapped one, the metastable (+3/+2) lies 0.99 eV above the valence-band top. A carrier in a wide orbital is counted from its band edge there, and moves with it from r²SCAN to HSE06. The energy of so spread a hole depends on the cell. At its one k-point, the perfect crystal's highest filled level lies 0.01 eV below the valence-band top."], "on_the_method": {"known_error": "This sort of defect wasn't checked systematically, but donors' levels deeper than 0.1 eV were 0.4 eV from measured ones on average, and anion vacancies' 0.6 eV; formation energies were 0.5 eV off for Schottky and Frenkel pairs, nearly all in halides, and a like calculation of neutral oxygen vacancies was 0.8 eV off."}}, "run_times": {"this_property": ["Our DFT code, r²SCAN single point (8 atoms, 100 k-points): 5 s on 4 vCPUs (Intel Xeon).", "Our DFT code, HSE06 single point with band energies (8 atoms, 4×4×4 k-mesh, bands at 2 k-points): 12 s on 16 vCPUs (Intel Xeon).", "Our DFT code, r²SCAN single point with band energies (8 atoms, 6×6×6 k-mesh, bands at 4 k-points): 7 s on 4 vCPUs (Intel Xeon).", "Our DFT code, r²SCAN DFPT Γ-point phonons, permittivity and Born charges with their ground state (8 atoms, 100 k-points, further k-points of its own for the field's response): 9 s on 16 vCPUs (AMD EPYC).", "pydefect, finite-size charge corrections, 43 runs: 2 to 4 s each on 4 vCPUs, summing to 95 s.", "Its runs, timed or not, include those on the perfect crystal, and any on an element, but not those behind its hull of competing phases."]}}